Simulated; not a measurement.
{"formula": "NiNpCl6", "space_group": "P-31m", "property": "electric field gradients and quadrupole couplings", "method": {"name": "r²SCAN+U+rVV10 (U = 2.4 eV on Ni)", "program": "our DFT code", "known_error": "In our tests on 74 crystals, none a known magnet or with a U, 83 quadrupole couplings lay typically 10% from the measured ones, but small ones can be far off, and in four salts with nearly degenerate d orbitals Fe's Mössbauer splittings were mostly 1.6 to 3 times too large."}, "notes": ["The gradients are for atoms at rest. Vzz is the tensor's principal value of largest size. A coupling is the size of eQVzz/h, for the isotope's tabulated quadrupole moment Q (Stone, IAEA, INDC(NDS)-0833, 2021).", "Spin–orbit coupling is left out, which can move the gradients at and beside Np. In our tests it moved some heavy elements' by next to nothing, and Bi's in Bi₂Se₃ by over half.", "The gradient at Ni is less sure than the known error says. In our repeats of gradients over 0.3 × 10²¹ V/m² that passed our other checks, our DFT code's and VASP's sizes differed by over a quarter at 17 of 48 sites of Ni and 12 of 44 of Ir, against 4% of all others.", "The gradients are those of the magnetic state, whose order, uneven filling of the orbitals or slight distortion can give a site a gradient or an asymmetry that the structure's symmetry forbids. Where it makes a site's atoms differ, the largest is given. An NQR line leaves out the hyperfine field of that order, which would split it.", "The remaining notes are on the crystal's structure and ground state.", "A partly filled 5f shell has several states in r²SCAN, and a calculation can end in one that is up to 0.1 eV per atom above the lowest, with another gap and another ranking of the magnetic orders.", "The ground state's moments on neptunium are the spins alone, without the orbital moments that spin–orbit coupling brings. The real moments on neptunium, and their order, may be quite different, or they may vanish.", "r²SCAN puts the filled 5f levels of neptunium too high and the empty ones too low, so the real gap may be much wider than r²SCAN's, as it was by 1.5 to 2 eV in our tests of three dioxides.", "r²SCAN+U+rVV10 can choose the wrong magnetic order, or give one to a crystal that really has none."], "caution": "The crystal's structure or ground state is in some doubt; see the notes after the results.", "values": {"sites": {"Ni": {"Vzz_1e21_V_per_m2": -0.22, "asymmetry": 0.06, "isotope": "61Ni", "quadrupole_coupling_size_MHz": 0.864, "highest_NQR_line_MHz": 0.432}, "Np": {"Vzz_1e21_V_per_m2": null}, "Cl": {"Vzz_1e21_V_per_m2": -8.5, "asymmetry": 0.73, "Vzz_axis": "at right angles to c", "isotope": "35Cl", "quadrupole_coupling_size_MHz": 16.8, "highest_NQR_line_MHz": 9.11}}}, "structure": {"cell": {"a": 6.232, "c": 6.347}, "sites": [["Ni", "1a", 0, 0, 0], ["Np", "1b", 0, 0, 0.5], ["Cl", "6k", 0.3132, 0, 0.2273]], "relaxed_in": "r²SCAN+U+rVV10 (U = 2.4 eV on Ni)", "starting_structure": "a calculated one from the Alexandria database"}, "ground_state": {"method": "r²SCAN+U+rVV10", "program": "our DFT code", "energy_above_hull_meV_per_atom": 64, "magnetic_order": "antiferromagnetic", "kind_of_order_is_decided_in_this_method": false}, "notes_on_the_results": {"notes": ["In 10²¹ V/m², Vzz comes out as −34.8 (asymmetry 0.00) at Np. That isn't given as a value, since the f shell may be partly filled, and this calculation can't be relied on for which of its orbitals are filled.", "By Löwdin's projections, Cl's p orbital along the axis of Vzz holds 1.87 electrons, and the two across it 1.74 each on average. These counts move charge from anions to cations, so they compare only between sites with like neighbours, and to about 0.03 electron. In our tests an imbalance of under 0.2 electron followed the gradient poorly.", "The remaining notes are on the crystal's structure and ground state.", "The crystal's relaxation began in space group C2/m with 8 atoms in the primitive cell, and ended within 0.03 Å of the higher symmetry of space group P-31m.", "The magnetic order is undecided, since the lowest states are too close to rank with confidence."]}, "run_times": {"this_property": ["Our DFT code, r²SCAN+U+rVV10 single point with electric field gradients (16 atoms, 90 k-points, spin-polarised): 2.3 min on 16 vCPUs (Intel Xeon).", "Our DFT code, r²SCAN+U+rVV10 single point (16 atoms, 90 k-points, spin-polarised): 47 s on 16 vCPUs (AMD EPYC).", "Together these used 50 vCPU-minutes."]}}